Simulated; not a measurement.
{"formula": "Li2Y2PaSe6", "space_group": "C2/m", "property": "Bader charges", "method": {"name": "r²SCAN+rVV10, with Bader's analysis of the density", "program": "our DFT code", "known_error": "In our tests on over 100 crystals, our DFT code's and VASP's mean charges of an element differed by 0.01 e in the median, and by about 0.3 e at most, in perchlorates, where our DFT code's match a calculation with all the electrons."}, "notes": ["A Bader charge is not an oxidation state: in a salt it's usually smaller, and in an alloy it also counts how the atoms share the space.", "Our own script averages the atoms' charges, and gives any maximum of the density on a bond between two like atoms of a non-metal or metalloid to those atoms.", "The values leave out spin–orbit coupling.", "The remaining notes are on the crystal's structure and ground state.", "Few compounds of Pa have been made, so a missing competing phase is likelier than usual.", "A partly filled 5f shell has several states in r²SCAN, and a calculation can end in one that is up to 0.1 eV per atom above the lowest, with another gap and another ranking of the magnetic orders.", "r²SCAN puts the filled 5f levels of protactinium too high and the empty ones too low, so the real gap may be much wider than r²SCAN's.", "With spin–orbit coupling a gap in r²SCAN+rVV10 is usually too narrow, so it needn't be nearer the real one than the gap without.", "r²SCAN+rVV10 can choose the wrong magnetic order, or give one to a crystal that really has none."], "caution": "The crystal's structure or ground state is in some doubt; see the notes after the results.", "values": {"mean_charges_e": {"Li": 0.91, "Y": 1.95, "Pa": 2.1, "Se": -1.3}, "mean_basin_volumes_Å3": {"Li": 4.1, "Y": 15.0, "Pa": 20.9, "Se": 36.5}}, "structure": {"cell": {"a": 7.098, "b": 12.267, "c": 6.821, "beta": 110.24}, "sites": [["Li", "4g", 0, 0.1692, 0], ["Y", "4h", 0, 0.3348, 0.5], ["Pa", "2c", 0, 0, 0.5], ["Se", "4i", 0.2459, 0, 0.2482], ["Se", "8j", 0.2475, 0.1684, 0.7511]], "relaxed_in": "r²SCAN+rVV10", "starting_structure": "a calculated one from the Alexandria database"}, "ground_state": {"method": "r²SCAN+rVV10", "program": "our DFT code", "energy_above_hull_meV_per_atom": 31, "magnetic_order": "ferromagnetic", "kind_of_order_is_decided_in_this_method": false}, "notes_on_the_results": {"notes": ["The remaining notes are on the crystal's structure and ground state.", "The ground state's moments on protactinium are the spins alone, without the orbital moments that spin–orbit coupling brings. The real moments on protactinium, and their order, may be quite different, or they may vanish.", "The magnetic order is undecided, since the lowest states are too close to rank with confidence.", "The gap depends on the order: in r²SCAN+rVV10 and on the same k-points, another state, with opposed spins and no net moment, has a gap that is 0.05 eV wider."]}, "run_times": {"this_property": ["Our DFT code, r²SCAN+rVV10 single point with Bader charges (11 atoms, 162 k-points, spin-polarised): 56 s on 16 vCPUs (Intel Xeon)."]}}